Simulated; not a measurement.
{"formula": "Zr3Pd", "space_group": "Pm-3n", "property": "plasma frequency and Fermi velocity", "method": {"name": "r²SCAN", "program": "The DFT code and BoltzTraP2 26.3.1", "known_error": "In our tests on 28 metals, its plasma frequencies missed the measured ones by 13% in the median and were mostly too high, most of all in the magnets Fe and FeSn, at 1.7 and 2.6 times the measured."}, "notes": ["BoltzTraP2 interpolated the bands from 330 irreducible k-points. The sums over the Fermi surface are at 300 K, without spin–orbit coupling. The plasma frequency is Drude's, unscreened. All electrons are taken to have one mean free path λ, which isn't calculated. Correlations that make electrons heavier are left out."], "values": {"plasma_frequency_eV": 4.01, "rms_fermi_velocity_1e5_m_per_s": 3.04, "resistivity_times_mean_free_path_1e-16_ohm_m2": 10.3}, "structure": {"cell": {"a": 5.473}, "sites": [["Zr", "6c", 0.25, 0, 0.5], ["Pd", "2a", 0, 0, 0]], "relaxed_in": "r²SCAN", "starting_structure": "a calculated one from the Alexandria database"}, "ground_state": {"method": "r²SCAN", "program": "dft", "energy_above_hull_meV_per_atom": 75, "magnetic_order": "none"}, "notes_on_the_results": {"notes": ["On their own k-mesh, these sums have 1.36 states per eV and atom at the Fermi level.", "The remaining notes are on the crystal's structure and ground state.", "Another structure of this formula, one from Alexandria in space group Cmcm, lies 50 meV per atom below the crystal."]}, "run_times": {"this_property": ["r²SCAN single point with band energies, 4 runs (8 atoms, 7×7×7 k-mesh): from 11 s (bands at 28 k-points) to 20 s (bands at 140 k-points) on 4 vCPUs (Intel Xeon), summing to 60 s.", "r²SCAN single point with band energies, 5 runs (8 atoms, 7×7×7 k-mesh): from 5 s (bands at 330 k-points) to 20 s (bands at 320 k-points) on 16 vCPUs, summing to 51 s.", "BoltzTraP2, band interpolation and Boltzmann transport, 4 runs (8 atoms, 8 bands): from 4 s (28 irreducible k-points) to 6 s (330 irreducible k-points) on 4 vCPUs (Intel Xeon), summing to 20 s.", "Together these used 19 vCPU-minutes."]}}